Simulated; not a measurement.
{"material": "amorphous SiO₂/largely crystalline HfO₂ with an oxide layer of 75% Ge and 25% Al", "family": "dipole layers between amorphous silica and largely crystalline hafnia", "design": {"dopant": "Ge", "codopant": "Al", "share": 25}, "added_cations_1e14_per_cm2": {"Al": 1.81, "Ge": 5.44}, "method": "Learned potentials made this structure. NEP89 quenched the two films, and PET-MAD relaxed them, and then, with every mass set to 25 u, melted the middle of the stack at 5000 K, held it at 3200 K for 4.5 ps, cooled it to 1400 K in 9 ps and then to 100 K, and relaxed it. r²SCAN at 500 eV (PAW, Γ point, dipole correction) then relaxed it for up to 12 steps, towards 0.12 eV/Å. Atoms tagged 0 stayed where the potentials put them, and those tagged 2 moved as one body. The undoped stacks' and crystalline oxides' values were calculated beforehand in the DFT code, with the same PAW files. A threshold shift is the vacuum step of a blank, which is the same stack with a layer of HfO₂, less this stack's.", "check_against_measurements": "This method missed its check: for six elements, differences between mean shifts were 0.32 V off, where 0.25 was allowed and predicting no change gives 0.44. That supports a large change's direction, and not its size. The other quantities are unchecked. Measured with Al alone, in other stacks: +40 mV for each 10¹⁴/cm² (Suarez-Segovia et al., IEEE Electron Device Letters), and +0.12 V for 0.56 nm of its oxide (Zheng et al., IEEE Transactions on Electron Devices, 2022). No measured shift was compared for Ge.", "limits": "There is no silicon channel, gate metal or fixed charge, and the layer was put at the interface by hand. The potentials have no explicit long-range electrostatics. PET-MAD's energies favour large dipoles more than r²SCAN's do, so it probably exaggerates differences between layers. The slab's free faces can set its gap. The melt's height is fixed by an assumed volume for each oxide, which the added thickness mostly repeats.", "note": "This is one small glass. Its step scatters from glass to glass by 0.6 to 1.2 V, depending on the layer, so only the mean of many is a prediction. A state's shares are as the DFT code divides it among the atoms, and another division would give other shares.", "zero_of_the_shifts": "The blank only adds HfO₂ to HfO₂, which should shift nothing, yet its vacuum step lies 0.26 ± 0.05 V from that of the stack with no layer, for an unknown cause. So the zero of these shifts is unsure by about that much, and those from the blank were mostly more negative than the measured ones.", "threshold_shift_of_all_cells_V": {"mean": 0.017, "standard_error": 0.077, "cells": 126, "mean_from_the_stack_with_no_layer": 0.277}, "r2SCAN": {"vacuum_step_hafnia_less_silica_eV": -2.855, "slab_gap_eV": 3.322, "highest_filled_state_shares": {"O": 0.96, "Si": 0.02, "Hf": 0.0, "Ge": 0.01, "Al": 0.01}, "lowest_empty_state_shares": {"O": 0.44, "Si": 0.0, "Hf": 0.46, "Ge": 0.09, "Al": 0.01}, "threshold_shift_V": 1.887, "largest_force_left_eV_per_angstrom": 0.115, "dopants": {"Al": {"effective_coordination_number": 4.05, "oxygen_bond_angstrom": 1.789, "share_of_its_oxygens_on_Si": 0.22, "share_of_its_oxygens_on_Hf": 0.56}, "Ge": {"effective_coordination_number": 4.08, "oxygen_bond_angstrom": 1.768, "share_of_its_oxygens_on_Si": 0.33, "share_of_its_oxygens_on_Hf": 0.62}}, "Si_O_Si_bridges": 42, "oxygens_on_one_Si": 12, "O_O_bonds": 0}, "structure_from_the_learned_potentials": {"cell_angstrom": [10.5, 10.5, 29.0], "elements": "O O O Si O O Si O O Si Si Si O O Si Si O Si O Si O Si Si Si O O Si O Si O O O Si Si O O Si O O Si O O Si O O O O O O O O O O Si O Si Si O O Si O O O O O O O O Si O O O O Hf Hf O O O O O O O O Hf Hf O O Hf O O O Hf O O O O Hf Hf O O O O Hf O Hf O O O Hf O Hf Hf O O O O O Hf Hf Hf O O O Hf Hf O O Hf O Hf O O O Hf O Hf O O O O Hf O Hf O Ge O Ge Ge O O O O Al Ge O Al O Ge O O O O Ge O O O O", "tags": "01101111001111000100001000001101110101111011110100001100111001111000101021211221222121121211111111222211122221221211122112212211122222112112221111111111111111111111111", "positions_angstrom": [[9.99, 1.163, 5.358], [6.023, 9.263, 10.573], [5.059, 7.125, 18.794], [6.334, 0.602, 7.148], [10.276, 8.261, 9.324], [5.165, 5.29, 12.306], [6.751, 5.229, 11.982], [0.876, 10.332, 10.479], [8.33, 4.993, 7.851], [7.31, 4.896, 9.115], [1.159, 2.847, 8.778], [4.607, 8.847, 9.88], [8.676, 9.798, 10.599], [0.314, 3.505, 9.961], [10.016, 8.405, 7.739], [2.273, 7.023, 6.968], [2.165, 5.665, 6.07], [3.62, 7.429, 14.601], [5.89, 4.426, 8.435], [10.462, 2.546, 6.148], [2.137, 4.033, 8.14], [7.879, 7.685, 5.925], [4.06, 4.282, 11.587], [8.198, 4.75, 6.234], [9.816, 9.944, 7.238], [5.176, 10.099, 6.596], [4.969, 8.501, 6.818], [7.59, 0.715, 6.13], [6.194, 2.307, 11.757], [7.024, 5.813, 10.441], [8.616, 7.689, 7.363], [2.856, 3.961, 12.56], [9.428, 3.436, 10.785], [10.223, 9.215, 10.646], [2.608, 6.528, 8.494], [8.159, 3.621, 9.791], [9.007, 10.452, 5.913], [9.566, 4.686, 11.8], [3.6, 5.007, 10.241], [7.195, 10.306, 10.126], [2.67, 1.148, 11.951], [3.49, 7.952, 6.374], [1.118, 7.153, 12.508], [7.914, 8.457, 15.014], [6.866, 1.234, 10.797], [4.818, 2.892, 11.159], [8.546, 9.016, 5.161], [7.644, 5.907, 13.197], [6.987, 0.029, 8.513], [0.841, 7.789, 7.018], [8.214, 6.169, 5.391], [1.482, 3.083, 5.787], [2.465, 7.496, 13.45], [4.609, 9.6, 16.263], [6.249, 7.796, 6.08], [5.566, 3.624, 7.036], [2.889, 6.436, 10.082], [5.197, 7.603, 14.086], [2.166, 1.718, 9.338], [2.477, 4.132, 6.555], [10.492, 2.224, 7.73], [3.585, 2.452, 14.659], [3.892, 7.606, 10.612], [3.545, 10.088, 9.927], [0.718, 5.759, 17.269], [5.664, 2.043, 7.348], [4.088, 3.887, 6.408], [4.992, 8.235, 8.407], [2.338, 0.57, 10.491], [6.736, 4.058, 5.987], [1.633, 6.497, 11.111], [9.41, 3.754, 5.804], [3.475, 0.469, 21.825], [8.554, 0.38, 19.649], [2.063, 5.726, 22.31], [8.775, 3.263, 14.017], [5.838, 3.267, 15.605], [8.684, 2.227, 23.789], [8.685, 9.223, 23.79], [2.694, 3.428, 17.759], [0.948, 0.476, 22.024], [6.199, 3.977, 22.025], [0.626, 9.227, 23.836], [3.676, 4.194, 16.067], [9.979, 0.475, 23.417], [9.868, 6.189, 19.778], [1.74, 7.626, 18.556], [2.064, 9.225, 22.31], [4.783, 9.311, 20.099], [8.684, 5.727, 23.792], [7.498, 9.108, 20.288], [8.809, 4.113, 19.733], [5.254, 0.281, 15.4], [4.484, 10.07, 17.812], [10.279, 0.901, 18.927], [1.867, 4.238, 15.288], [3.384, 7.671, 19.762], [3.618, 0.48, 19.615], [8.727, 7.47, 21.832], [3.434, 9.223, 23.783], [8.727, 0.471, 21.833], [0.625, 2.226, 23.838], [7.977, 3.416, 15.949], [2.241, 9.396, 20.193], [1.007, 2.354, 18.281], [6.2, 0.478, 22.024], [3.474, 3.973, 21.826], [0.946, 3.976, 22.022], [4.727, 7.476, 23.411], [7.326, 5.51, 20.152], [7.315, 9.227, 22.317], [2.062, 2.227, 22.309], [7.725, 7.447, 18.461], [5.873, 2.226, 23.838], [0.262, 3.951, 19.294], [2.455, 5.678, 20.046], [9.877, 9.022, 19.676], [4.726, 0.475, 23.41], [9.979, 3.975, 23.416], [3.71, 3.698, 19.574], [2.257, 2.24, 20.115], [0.949, 7.475, 22.024], [6.2, 7.477, 22.026], [6.495, 5.725, 18.163], [4.727, 3.975, 23.411], [5.874, 5.725, 23.838], [9.238, 0.351, 14.032], [8.654, 10.161, 15.785], [3.713, 6.091, 15.527], [7.314, 2.227, 22.316], [3.432, 2.224, 23.78], [3.434, 5.727, 23.781], [0.627, 5.724, 23.836], [9.979, 7.475, 23.416], [10.279, 3.042, 16.748], [0.862, 9.485, 18.349], [3.476, 7.471, 21.825], [4.803, 2.096, 19.635], [7.582, 10.281, 18.004], [8.724, 3.974, 21.833], [7.314, 5.726, 22.318], [5.874, 9.228, 23.838], [6.17, 8.938, 18.648], [7.986, 1.544, 16.114], [9.708, 1.861, 13.334], [2.147, 0.561, 18.094], [8.816, 7.621, 19.893], [0.391, 4.598, 16.083], [3.395, 8.78, 15.578], [10.286, 9.613, 16.725], [9.354, 5.134, 15.334], [7.071, 3.632, 12.07], [0.949, 5.898, 18.956], [6.547, 7.442, 15.219], [9.411, 2.024, 11.611], [2.404, 2.397, 13.159], [4.838, 4.576, 18.069], [5.241, 1.859, 14.69], [0.205, 6.248, 13.496], [7.904, 4.204, 17.893], [0.145, 8.387, 11.998], [0.814, 2.237, 13.769], [9.289, 5.168, 13.468], [6.699, 5.957, 16.141], [5.998, 1.544, 13.184], [5.815, 8.502, 16.555], [7.95, 2.267, 20.108]]}, "structure_after_r2SCAN": {"cell_angstrom": [10.5, 10.5, 29.0], "elements": "O O O Si O O Si O O Si Si Si O O Si Si O Si O Si O Si Si Si O O Si O Si O O O Si Si O O Si O O Si O O Si O O O O O O O O O O Si O Si Si O O Si O O O O O O O O Si O O O O Hf Hf O O O O O O O O Hf Hf O O Hf O O O Hf O O O O Hf Hf O O O O Hf O Hf O O O Hf O Hf Hf O O O O O Hf Hf Hf O O O Hf Hf O O Hf O Hf O O O Hf O Hf O O O O Hf O Hf O Ge O Ge Ge O O O O Al Ge O Al O Ge O O O O Ge O O O O", "tags": "01101111001111000100001000001101110101111011110100001100111001111000101021211221222121121211111111222211122221221211122112212211122222112112221111111111111111111111111", "positions_angstrom": [[9.99, 1.163, 5.358], [5.948, 9.266, 10.579], [4.569, 7.19, 18.661], [6.334, 0.602, 7.148], [10.229, 8.28, 9.325], [5.0, 5.262, 12.257], [6.576, 5.231, 11.901], [0.799, 10.356, 10.462], [8.33, 4.993, 7.851], [7.31, 4.896, 9.115], [1.153, 2.855, 8.77], [4.55, 8.817, 9.872], [8.594, 9.842, 10.585], [0.299, 3.517, 9.953], [10.016, 8.405, 7.739], [2.273, 7.023, 6.968], [2.165, 5.665, 6.07], [3.329, 7.457, 14.494], [5.89, 4.426, 8.435], [10.462, 2.546, 6.148], [2.137, 4.033, 8.14], [7.879, 7.685, 5.925], [3.898, 4.231, 11.574], [8.198, 4.75, 6.234], [9.816, 9.944, 7.238], [5.176, 10.099, 6.596], [4.969, 8.501, 6.818], [7.59, 0.715, 6.13], [6.046, 2.318, 11.705], [6.951, 5.83, 10.405], [8.616, 7.689, 7.363], [2.75, 3.871, 12.607], [9.393, 3.439, 10.735], [10.124, 9.266, 10.608], [2.608, 6.528, 8.494], [8.115, 3.603, 9.766], [9.007, 10.452, 5.913], [9.469, 4.698, 11.743], [3.377, 4.972, 10.274], [7.111, 10.315, 10.121], [2.598, 1.093, 11.941], [3.49, 7.952, 6.374], [0.908, 7.188, 12.413], [7.547, 8.521, 14.868], [6.758, 1.235, 10.798], [4.677, 2.883, 11.078], [8.546, 9.016, 5.161], [7.448, 5.939, 13.1], [6.987, 0.029, 8.513], [0.841, 7.789, 7.018], [8.214, 6.169, 5.391], [1.482, 3.083, 5.787], [2.23, 7.527, 13.333], [4.259, 9.655, 16.105], [6.249, 7.796, 6.08], [5.566, 3.624, 7.036], [2.786, 6.446, 10.084], [4.884, 7.636, 13.954], [2.144, 1.717, 9.341], [2.477, 4.132, 6.555], [10.492, 2.224, 7.73], [3.3, 2.362, 14.686], [3.843, 7.568, 10.612], [3.464, 10.039, 9.903], [0.458, 5.796, 17.107], [5.664, 2.043, 7.348], [4.088, 3.887, 6.408], [4.992, 8.235, 8.407], [2.281, 0.543, 10.464], [6.736, 4.058, 5.987], [1.464, 6.566, 11.023], [9.41, 3.754, 5.804], [2.938, 0.571, 21.648], [8.047, 0.495, 19.466], [1.525, 5.827, 22.133], [8.64, 3.307, 13.952], [5.513, 3.367, 15.483], [8.146, 2.329, 23.613], [8.148, 9.325, 23.614], [2.259, 3.454, 17.607], [0.41, 0.578, 21.848], [5.661, 4.079, 21.848], [0.088, 9.328, 23.66], [3.307, 4.21, 15.932], [9.442, 0.577, 23.24], [9.371, 6.282, 19.594], [1.212, 7.726, 18.418], [1.526, 9.327, 22.133], [4.256, 9.393, 19.931], [8.147, 5.829, 23.615], [6.974, 9.237, 20.127], [8.317, 4.205, 19.564], [5.053, 0.272, 15.272], [4.042, 10.165, 17.63], [9.783, 1.007, 18.762], [1.522, 4.248, 15.116], [2.873, 7.758, 19.58], [3.117, 0.561, 19.442], [8.19, 7.572, 21.656], [2.896, 9.325, 23.606], [8.19, 0.573, 21.657], [0.088, 2.328, 23.661], [7.659, 3.523, 15.791], [1.727, 9.5, 20.031], [0.542, 2.436, 18.122], [5.662, 0.58, 21.848], [2.937, 4.075, 21.65], [0.409, 4.077, 21.845], [4.19, 7.577, 23.235], [6.824, 5.597, 19.986], [6.778, 9.329, 22.141], [1.524, 2.329, 22.132], [7.241, 7.537, 18.323], [5.336, 2.328, 23.661], [-0.232, 4.05, 19.118], [1.948, 5.768, 19.888], [9.363, 9.133, 19.535], [4.189, 0.577, 23.233], [9.442, 4.077, 23.239], [3.227, 3.778, 19.409], [1.745, 2.339, 19.954], [0.411, 7.577, 21.847], [5.663, 7.579, 21.85], [6.024, 5.802, 17.992], [4.19, 4.077, 23.234], [5.336, 5.827, 23.662], [8.877, 0.406, 13.928], [8.198, 10.249, 15.629], [3.397, 6.125, 15.43], [6.776, 2.329, 22.14], [2.895, 2.326, 23.603], [2.897, 5.829, 23.605], [0.09, 5.826, 23.66], [9.442, 7.577, 23.239], [9.867, 3.146, 16.585], [0.359, 9.588, 18.208], [2.939, 7.573, 21.648], [4.297, 2.173, 19.506], [7.081, 10.379, 17.846], [8.187, 4.076, 21.657], [6.777, 5.828, 22.142], [5.336, 9.33, 23.661], [5.683, 9.017, 18.507], [7.577, 1.653, 15.968], [9.524, 1.872, 13.283], [1.666, 0.638, 17.934], [8.33, 7.716, 19.735], [0.061, 4.673, 15.908], [3.061, 8.832, 15.418], [9.808, 9.699, 16.59], [9.032, 5.269, 15.216], [6.928, 3.643, 11.998], [0.457, 5.964, 18.798], [6.21, 7.492, 15.086], [9.343, 2.034, 11.558], [2.218, 2.302, 13.144], [4.385, 4.63, 17.924], [4.996, 1.891, 14.637], [0.001, 6.294, 13.419], [7.456, 4.297, 17.741], [-0.04, 8.44, 11.972], [0.646, 2.046, 13.776], [9.086, 5.235, 13.356], [6.351, 6.013, 16.004], [5.799, 1.61, 13.153], [5.426, 8.521, 16.442], [7.431, 2.37, 19.944]]}, "run_times": ["melt and quench of 2 cells with the learned potential PET-MAD, 64 runs (167 atoms): 1,915 to 5,042 s each on 4 vCPUs (AMD EPYC, Intel Xeon).", "r²SCAN relaxation, 128 runs (167 atoms): 102 to 1,306 s each on 16 vCPUs (AMD EPYC, Intel Xeon).", "HSE06 single point, 4 runs (167 atoms): 376 to 426 s each on 16 vCPUs (AMD EPYC)."]}